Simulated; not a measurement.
{"formula": "LaAlMoO6", "space_group": "P312", "property": "spin–orbit splittings at the band edges", "method": {"name": "r²SCAN with spin–orbit coupling", "program": "dft", "known_error": "In our tests on 11 semiconductors with no atom heavier than tellurium, r²SCAN's split-off energies were typically 5% under the measured ones (in Carrier and Wei, arXiv:cond-mat/0403409), while its gaps are usually too narrow, and its spin splittings have had only one test against measurement (Sakano et al., arXiv:1205.3005)."}, "notes": ["The bands, and so the gap, were made self-consistent with spin–orbit coupling, with no atom moved.", "Coordinates of k are in the reciprocal axes of the conventional cell.", "The remaining notes are on the crystal's structure and ground state.", "The gap in r²SCAN is typically 20 to 30% too narrow, by our tests."], "values": {"r²SCAN_gap_without_the_coupling_eV": 2.64, "r²SCAN_gap_with_the_coupling_eV": 2.63, "valence_top_at": "near k = (0.03, 0, 0)", "conduction_bottom_at": "Γ", "valence_spin_splitting_meV": 17, "valence_spin_splitting_coefficient_α_eV_Å": 0.19, "conduction_spin_splitting_meV": 0, "conduction_spin_splitting_coefficient_α_eV_Å": "under 0.05"}, "structure": {"cell": {"a": 5.056, "c": 5.174}, "sites": [["La", "1a", 0, 0, 0], ["Al", "1d", "1/3", "2/3", 0.5], ["Mo", "1f", "2/3", "1/3", 0.5], ["O", "6l", 0.0021, 0.3815, 0.7061]], "relaxed_in": "r²SCAN", "starting_structure": "a calculated one from the Alexandria database"}, "ground_state": {"method": "r²SCAN", "program": "dft", "energy_above_hull_meV_per_atom": 69, "magnetic_order": "none"}, "notes_on_the_results": {"notes": ["Without the coupling, neither edge is a threefold level that lies clear of the other bands, so no split-off energy is given.", "Spins at the valence edge: the band's two branches lie 17 meV apart. The edge lies 0.045 Å⁻¹ from Γ, where time reversal makes them meet, and 4.2 meV higher than the band there. Near Γ they part by 2αk, with a linear coefficient α of 0.19 eV Å across [0 0 1] and next to nothing along it. The spins point towards the point or away from it, in a radial pattern. Their component along any one axis makes up at most 50% of their squared length, with each direction of k weighted by its splitting squared.", "Spins at the conduction edge: the band's two branches lie within 1 meV of each other. Near Γ they have no splitting that is linear in k, or one with a coefficient under 0.05 eV Å."]}, "run_times": {"this_property": ["r²SCAN+SOC single point with band energies (9 atoms, 96 k-points, with a search for the band edges): 38 s on 16 vCPUs (AMD EPYC)."]}}